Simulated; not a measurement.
{"formula": "LaZnIn", "space_group": "P6_3/mmc", "property": "relaxed structure and formation energy", "method": {"name": "r²SCAN", "program": "dft", "known_error": "On alloys and other crystals with few anions or none in our tests, it missed measured formation enthalpies by 0.05 eV per atom and volumes by 1.5% on average."}, "notes": ["A learned potential took the relaxation's first steps, and DFT finished it. No distortion of lower symmetry was looked for, except any that an order of spins or orbitals brings, so the crystal may be unstable against one.", "The hull is built from a list of measured and predicted phases of these elements, in the same method. Most of those were relaxed by a learned potential and then loosely by DFT, which in a few left the potential's cell as it was.", "The states at the Fermi level are averaged over about 0.1 eV.", "The formation energy is relative to double hcp La, hcp Zn and tetragonal In.", "A real form can lie above another if it is made at high pressure or temperature. DFT can also misrank two forms, as r²SCAN puts rutile above anatase, and hcp Co above bcc."], "caution": "Some of these results are doubtful; see the notes after them.", "structure": {"cell": {"a": 4.744, "c": 8.02}, "sites": [["La", "2a", 0, 0, 0], ["Zn", "2c", "1/3", "2/3", 0.25], ["In", "2d", "1/3", "2/3", 0.75]], "relaxed_in": "r²SCAN", "before_relaxation": {"source": "a calculated one from the Materials Project", "space_group": "P6_3/mmc", "cell": {"a": 4.744, "c": 8.004}, "sites": [["La", "2a", 0, 0, 0], ["Zn", "2c", "1/3", "2/3", 0.25], ["In", "2d", "1/3", "2/3", 0.75]]}}, "values": {"formation_energy_eV_per_atom": -0.561, "energy_above_hull_meV_per_atom": 39, "cohesive_energy_eV_per_atom": 3.16, "band_gap_eV": 0.0, "states_at_fermi_level_per_eV_per_atom": 0.36, "unenhanced_sommerfeld_coefficient_mJ_per_K2_per_mol_of_atoms": 0.85, "density_g_per_cm3": 6.78, "volume_Å3_per_atom": 26.05, "magnetic_order": "ferromagnetic", "kind_of_order_is_decided_in_this_method": false, "dimensions_of_bonding": 3, "is_polar": false, "nearest_neighbours_Å": {"Zn–In": 2.74, "La–In": 3.39}, "neighbours": {"La": "6 In at 3.39 Å, 6 Zn at 3.39 Å and 2 La at 4.01 Å", "Zn": "3 In at 2.74 Å and 6 La at 3.39 Å", "In": "3 Zn at 2.74 Å and 6 La at 3.39 Å"}, "lowest_mixture_of_other_formulas": [{"formula": "La4Zn3In5", "space_group": "Pm", "share_of_atoms": 0.8, "formation_energy_eV_per_atom": -0.6, "structure_is_by_analogy": true}, {"formula": "LaZn2", "space_group": "Imma", "share_of_atoms": 0.2, "formation_energy_eV_per_atom": -0.4, "structure_is_from": "the Materials Project"}], "energy_above_that_mixture_meV_per_atom": -1}, "notes_on_the_results": {"notes": ["Its moments are too faint for the states to be ranked, so the kind of order isn't decided.", "The crystal lies 39 meV per atom above another structure of this formula, one from our own calculations in space group P6_3mc. That structure has a formation energy of −0.600 eV per atom and 25.8 Å³ per atom, and is listed with 6 atoms in its primitive cell. On its own mesh of k-points, that structure's gap is zero in r²SCAN.", "The relaxed crystal is itself among the listed phases, one from the Materials Project, and the Materials Project or the COD lists a sample in its space group.", "DFT often gives a metal weak moments that the real one lacks, so this one's may not be real."]}, "run_times": {"relaxation_and_ground_state": ["r²SCAN single point, 9 runs: from 8 s (6 atoms, 405 k-points, light settings) to 2.0 min (12 atoms, 243 k-points, spin-polarised, light settings) on 4 vCPUs, summing to 6.0 min.", "r²SCAN single point, 2 runs (12 atoms, 250 k-points, spin-polarised, light settings): 35 to 52 s each on 16 vCPUs.", "r²SCAN relaxation (6 atoms, 320 k-points, spin-polarised, 4 steps): 25 s on 16 vCPUs (AMD EPYC).", "r²SCAN single point with band energies (6 atoms, 726 k-points, bands at 128 k-points, spin-polarised): 20 s on 16 vCPUs (Intel Xeon).", "Together these used 59 vCPU-minutes."]}}